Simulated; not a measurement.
{"formula": "NbSb3(PO4)6", "space_group": "R3", "property": "second-order optical susceptibility", "method": {"name": "r²SCAN perturbation theory to third order, for the electrons at low frequency with the ions held", "program": "The DFT code, with our own scripts for the figures over directions", "known_error": "In our tests on 17 crystals with gaps over 1.5 eV in r²SCAN, a main entry was typically 15% from the one measured with infrared light and at worst 3 times it, in NaNO₂, and small entries were far rougher."}, "notes": ["The response has local fields but no excitons, and keeps r²SCAN's own gap, which is about 1.8 eV on its k-mesh, though a mesh can miss the band edges.", "d is half of χ⁽²⁾, in Voigt's notation with x along a and z along c. Symmetry, and Kleinman's at low frequency, gives the entries that aren't listed, and all change sign in the inverted crystal.", "A powder's d is Kurtz and Perry's root mean square over orientations, which ignores phase matching. The largest d is a size, without its sign.", "Miller's ratio is the powder's d over the cube of the mean linear susceptibility.", "The values leave out spin–orbit coupling.", "The remaining notes are on the crystal's structure and ground state.", "The gap in r²SCAN is typically 20 to 30% too narrow, by our tests."], "values": {"powder_d_pm_per_V": 0.91, "largest_d_with_pump_and_harmonic_polarised_alike_pm_per_V": 1.62, "light_polarised_for_that_d": "along c", "d_pm_per_V": {"d33": -1.62, "d31": 0.71, "d22": 0.56, "d11": -0.1}, "refractive_indices_for_light_polarised": {"across c": 1.798, "along c": 1.772}, "miller_ratio_pm_per_V": 0.085}, "structure": {"cell": {"a": 8.567, "c": 22.251}, "sites": [["Nb", "3a", 0, 0, -0.0004], ["Sb", "3a", 0, 0, 0.2147], ["Sb", "3a", 0, 0, 0.4988], ["Sb", "3a", 0, 0, 0.7181], ["P", "9b", 0.0528, 0.6769, 0.2777], ["P", "9b", 0.0801, 0.3839, 0.7778], ["O", "9b", 0.0029, 0.1783, 0.7737], ["O", "9b", 0.0306, 0.8177, 0.9551], ["O", "9b", 0.0657, 0.8452, 0.5613], ["O", "9b", 0.0824, 0.8686, 0.2663], ["O", "9b", 0.1583, 0.7005, 0.3369], ["O", "9b", 0.1628, 0.3944, 0.1184], ["O", "9b", 0.1883, 0.4648, 0.7198], ["O", "9b", 0.2131, 0.4462, 0.8322]], "relaxed_in": "r²SCAN", "starting_structure": "a calculated one from the Alexandria database"}, "ground_state": {"method": "r²SCAN", "program": "dft", "energy_above_hull_meV_per_atom": 2, "magnetic_order": "none"}, "run_times": {"this_property": ["r²SCAN DFPT Raman tensors and χ⁽²⁾ with their ground state (34 atoms, 3×3×3 k-mesh, further k-points of its own for the field's response): 5.8 min on 16 vCPUs (Intel Xeon)."]}}